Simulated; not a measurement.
{"formula": "HfO2", "space_group": "P2_1/c", "property": "a dopant's or impurity's charge states, levels and formation energy", "of": {"defect": "interstitial Mg"}, "series": ["Guests between the atoms in HfO2 (P2_1/c)", "Mg between the atoms in different crystals"], "results": {"r²SCAN": {"method": {"name": "r²SCAN supercell at one k-point, searched from several starting structures in PBEsol, corrected for its size, and set against HSE06's band edges, with the energies of the states that are stable or nearly so from a larger supercell of 144 atoms", "program": "VASP 6.6.1 for the supercells and the alignment of the band edges, and our DFT code for the host's permittivities, gap in HSE06 and competing phases, with our own scripts for the search, the relaxations and the size correction", "known_error": "As it's run here, against 10 measured levels of interstitials (all in Si or Ge), this method was 0.08 eV off on average, or 7% of the gap (18% at worst), where guessing mid-gap is 27% off. Any that it didn't find in the gap (2) count as at its edge. That passed our mark. The tests of the method as it's run here weren't blind: the calculation, and our rules for which values count, were refined after results on those cases had been seen, though nothing was fitted to them. Formation energies were checked only for 8 interstitial 3d metals in Si, and were 0.43 eV (16%) from measured ones on average, and mostly too low.", "formation_energies": "They are VASP's, all raised by 0.01 eV, which is our DFT code's difference from it on single points at a charge of +2, each with its own elements. That is because VASP's PAW files here are lighter."}, "values": {"host_band_gap_in_HSE06_eV": 5.68, "stable_charges": [2, 1], "further_charges_may_be_stable": true, "transition_levels": [{"charges": "+2/+1", "rests_on": "the carrier's orbital in the distorted cell without it, which avoids self-interaction", "above_valence_band_eV": 4.81, "below_conduction_band_eV": 0.87, "kind": "electron localised at the defect"}], "formation_energy_with_fermi_level_at_valence_band_top_eV": {"+2": -5.58, "+1": -0.76}, "formation_energy_with_fermi_level_in_mid_gap_eV": 0.11, "growth_for_these_energies": {"favours_the_defect": "most", "chemical_potentials_from_elements_at_0_K_eV": {"Mg": -0.28}, "in_equilibrium_with": ["solid Hf₆O (structure by analogy)", "solid MgO from the Materials Project"]}, "unpaired_electrons": {"+2": 0, "+1": 1}, "capture_of_a_carrier": {"charge_before": 1, "captures": "hole", "zero_phonon_line_eV": 4.81, "relaxation_energy_eV": 0.89, "mean_phonon_energy_meV": 67, "huang_rhys_factor": 13.3, "classical_barrier_to_nonradiative_capture_eV": 4.34, "emission_peak_if_radiative_eV": 3.92, "emission_width_at_300_K_eV": 0.62}}, "bader_charges": {"method": "Bader's partition of r²SCAN's density in our DFT code, on VASP's structures and spins, in units of e. They are usually much smaller than formal charges.", "by_the_cell's_charge": {"+2": {"guest": 1.72, "nearest_neighbours": [{"element": "O", "count": 5, "mean_charge": -1.43, "in_the_perfect_crystal": -1.35}]}, "−2": {"guest": 1.74, "nearest_neighbours": [{"element": "O", "count": 5, "mean_charge": -1.43, "in_the_perfect_crystal": -1.36}]}}}, "second_code": {"method": "Our DFT code repeated the stable states in r²SCAN as single points on VASP's structures and spins, with its own PAW files and its own energies of the elements. It then searched each for a lower electronic state, with the spin free and the atoms held. The structures, the band edges, any change in a larger supercell and any hydrogen-like estimate are taken from the first calculation, so those aren't checked. For a localised carrier only the closed shell at its structure was repeated, since its energy is taken from that.", "levels_above_valence_band": {"(+2/+1)": {"VASP_eV": 4.81, "dft_eV": 4.81, "difference_as_percent_of_the_gap": -0.1}}, "formation_energy_from_the_elements_in_mid_gap": {"VASP_eV": -0.18, "dft_eV": -0.17, "difference_as_percent": 7.3}, "search_by_charge": {"+2": "It found no state more than 0.05 eV lower.", "−2": "It found no state more than 0.05 eV lower."}}}, "HSE06": {"method": {"name": "HSE06 supercell at one k-point, with the atoms relaxed from where r²SCAN left them after a search in PBEsol, and corrected for its size, with r²SCAN's changes of energy in a larger supercell of 144 atoms", "program": "Our DFT code, after the semilocal runs in VASP 6.6.1, with our own scripts for the search, the relaxations and the size correction", "known_error": "As it's run here, against 9 measured levels of interstitials (all in Si or Ge), this method was 0.13 eV off on average, or 12% of the gap (28% at worst), where guessing mid-gap is 26% off. Any that it didn't find in the gap (2) count as at its edge. That missed our pass mark, since it lacked over a fifth of the levels. It gave no value for 1 more. The tests of the method as it's run here weren't blind: the calculation, and our rules for which values count, were refined after results on those cases had been seen, though nothing was fitted to them."}, "values": {"host_band_gap_eV": 5.72, "stable_charges": [2, 1, 0], "further_charges_may_be_stable": true, "transition_levels": [{"charges": "+2/+1", "above_valence_band_eV": 5.17, "below_conduction_band_eV": 0.56}, {"charges": "+1/0", "above_valence_band_eV": 5.19, "below_conduction_band_eV": 0.54}]}}, "DD-RSH-CAM": {"method": {"name": "DD-RSH-CAM supercell at one k-point, with the atoms relaxed from where r²SCAN left them after a search in PBEsol, and corrected for its size, with r²SCAN's changes of energy in a larger supercell of 144 atoms", "program": "Our DFT code, after the semilocal runs in VASP 6.6.1, with our own scripts for the search, the relaxations and the size correction", "known_error": "As it's run here, against 9 measured levels of interstitials (all in Si or Ge), this method was 0.23 eV off on average, or 20% of the gap (54% at worst), and mostly too high, where guessing mid-gap is 26% off. Any that it didn't find in the gap (2) count as at its edge. That missed our pass mark, since it lacked over a fifth of the levels. It gave no value for 1 more. The tests of the method as it's run here weren't blind: the calculation, and our rules for which values count, were refined after results on those cases had been seen, though nothing was fitted to them."}, "values": {"host_band_gap_eV": 6.84, "stable_charges": [2, 1, 0], "further_charges_may_be_stable": true, "transition_levels": [{"charges": "+2/+1", "above_valence_band_eV": 5.95, "below_conduction_band_eV": 0.9}, {"charges": "+1/0", "above_valence_band_eV": 5.95, "below_conduction_band_eV": 0.89}]}}}, "agreement": "The functionals r²SCAN, HSE06 and DD-RSH-CAM agree that this defect can turn positive (a donor level), but not on its charges: in r²SCAN it is stable at a charge of +2 and +1; in HSE06 and DD-RSH-CAM at +2, +1 and 0. A level counts here however deep it is, and needn't dope the crystal. In r²SCAN a state at a disputed charge isn't counted, so that difference may not be real. Further charges may be stable in each. Of the levels that can be compared, (+2/+1) differs most: r²SCAN, HSE06 and DD-RSH-CAM put it 85%, 90% and 87% of the way up their gaps, and differ by 5% of the gap. These results aren't independent: the hybrids start from r²SCAN's structures and spins, or from each other's, and try no other charge, and r²SCAN takes HSE06's band edges.", "formation_energy_from_the_elements_in_mid_gap": {"about": "The guest comes from its element at 0 K, and any atom that it replaces returns to its own, so no compound limits their chemical potentials. The Fermi level is in the middle of HSE06's gap, and each method has its own lowest charge there. The elements have r²SCAN's structures and magnetic orders in each method, but for weak moments and moves worth under 0.05 eV, and any change that r²SCAN found in a larger supercell is added in each. Unless it's noted otherwise, the r²SCAN and rev-vdW-DF2 values are VASP's, shifted by our DFT code's difference from it on single points in r²SCAN. The HSE06 value comes from the same code and supercells as its levels, with no dispersion forces. The rev-vdW-DF2 value comes from single points in VASP on r²SCAN's structures and spins, at each charge within 0.5 eV of the lowest in r²SCAN. HSE06's and rev-vdW-DF2's formation energies haven't been checked against measurements.", "r²SCAN": {"program": "VASP, shifted towards our DFT code", "charge": 2, "energy_eV": -0.17}, "HSE06": {"program": "our DFT code", "charge": 2, "energy_eV": -0.08, "by_charge_with_fermi_level_at_valence_band_top_eV": {"+2": -5.81, "+1": -0.64, "0": 4.55}}, "rev-vdW-DF2": {"program": "VASP, shifted towards our DFT code", "charge": 2, "energy_eV": -0.05}, "agreement": {"on_the_sign": "too near zero to tell", "spread_eV": 0.12, "spread_as_percent_of_the_mean_size": 120}}, "explaining_quantities": {"about": "These are for the first supercell, and the charges that came out stable, except those whose energy is only an estimate. Each functional relaxes from the last one's structure, and stops once it's predicted to gain under 8 meV more (16 in r²SCAN, after its first step), so distances may be a few hundredths of an Å off its own minimum, or still the last one's. One k-point can split bonds that should be equal, by as much as 6% for a soft centre in a narrow gap, and so a splitting of that size doesn't show a real distortion. A guest's move off its site may be false too. Orbitals are Kohn–Sham ones at the supercell's one k-point, which misses the band edges, and count from that functional's own valence-band top with no correction for the cell's charge, so they aren't transition levels. The nearest atoms needn't all be bonded.", "host_band_edges_on_r²SCAN's_structure_with_the_mean_potentials_aligned": {"r²SCAN": {"valence_band_top_eV": 0.0, "conduction_band_bottom_eV": 4.55}, "HSE06": {"valence_band_top_eV": -0.7, "conduction_band_bottom_eV": 4.98}}, "host_static_permittivity_in_r²SCAN_principal_values": [14.6, 18.2, 20.1], "r²SCAN": {"moments_and_shares": "within VASP's atomic spheres", "by_charge": {"+2": {"no_atom_moved_in_this_functional": true, "nearest_atoms_Å": {"O": [1.91, 1.93, 2.0, 2.02, 2.12]}, "largest_move_of_a_host_atom_Å": 0.35, "the_cell's_moment_μB": 0, "highest_filled_orbital": {"eV": -0.17, "percent_on_the_guest": 0}, "lowest_empty_orbital": {"eV": 4.67, "percent_on_the_guest": 1}}, "+1": {"nearest_atoms_Å": {"O": [1.92, 1.94, 1.99, 2.02, 2.13]}, "largest_move_of_a_host_atom_Å": 0.41, "percent_of_the_trapped_carrier_on_the_guest": 1}, "-2": {"is_settled": false, "nearest_atoms_Å": {"O": [1.94, 1.99, 2.0, 2.08, 2.32]}, "largest_move_of_a_host_atom_Å": 2.12, "the_cell's_moment_μB": 0, "highest_filled_orbital": {"eV": 3.71, "percent_on_the_guest": 1}, "lowest_empty_orbital": {"eV": 4.77, "percent_on_the_guest": 0}}}}, "HSE06": {"moments_and_shares": "Hirshfeld's and Voronoi's, in our DFT code", "by_charge": {"+2": {"nearest_atoms_Å": {"O": [1.9, 1.92, 2.0, 2.01, 2.11]}, "largest_move_of_a_host_atom_Å": 0.35, "the_cell's_moment_μB": 0, "highest_filled_orbital": {"eV": -0.16, "percent_on_the_guest": 0}, "lowest_empty_orbital": {"eV": 5.86, "percent_on_the_guest": 2}}, "+1": {"nearest_atoms_Å": {"O": [1.9, 1.94, 1.99, 2.0, 2.1]}, "largest_move_of_a_host_atom_Å": 0.41, "the_cell's_moment_μB": 1, "moment_on_the_guest_μB": 0.02, "highest_filled_orbital": {"eV": 4.6, "percent_on_the_guest": 2}, "lowest_empty_orbital": {"eV": 5.82, "percent_on_the_guest": 2}}, "0": {"nearest_atoms_Å": {"O": [1.88, 1.92, 2.03, 2.15]}, "largest_move_of_a_host_atom_Å": 0.37, "the_cell's_moment_μB": 0, "highest_filled_orbital": {"eV": 4.12, "percent_on_the_guest": 18}, "lowest_empty_orbital": {"eV": 5.89, "percent_on_the_guest": 2}}, "-2": {"is_settled": false, "nearest_atoms_Å": {"O": [1.93, 1.99, 1.99, 2.08, 2.32]}, "largest_move_of_a_host_atom_Å": 2.12, "the_cell's_moment_μB": 0, "highest_filled_orbital": {"eV": 4.27, "percent_on_the_guest": 2}, "lowest_empty_orbital": {"eV": 5.89, "percent_on_the_guest": 1}}}}, "DD-RSH-CAM": {"moments_and_shares": "Hirshfeld's and Voronoi's, in our DFT code", "by_charge": {"+2": {"nearest_atoms_Å": {"O": [1.88, 1.92, 1.99, 2.0, 2.12]}, "largest_move_of_a_host_atom_Å": 0.35, "the_cell's_moment_μB": 0, "highest_filled_orbital": {"eV": -0.17, "percent_on_the_guest": 0}, "lowest_empty_orbital": {"eV": 6.97, "percent_on_the_guest": 2}}, "+1": {"nearest_atoms_Å": {"O": [1.89, 1.94, 1.99, 1.99, 2.1]}, "largest_move_of_a_host_atom_Å": 0.4, "the_cell's_moment_μB": 1, "moment_on_the_guest_μB": 0.02, "highest_filled_orbital": {"eV": 5.0, "percent_on_the_guest": 2}, "lowest_empty_orbital": {"eV": 6.94, "percent_on_the_guest": 2}}, "0": {"nearest_atoms_Å": {"O": [1.86, 1.92, 2.03, 2.14]}, "largest_move_of_a_host_atom_Å": 0.37, "the_cell's_moment_μB": 0, "highest_filled_orbital": {"eV": 4.53, "percent_on_the_guest": 19}, "lowest_empty_orbital": {"eV": 7.01, "percent_on_the_guest": 2}}, "-2": {"is_settled": false, "nearest_atoms_Å": {"O": [1.92, 1.98, 1.98, 2.08, 2.34]}, "largest_move_of_a_host_atom_Å": 2.1, "the_cell's_moment_μB": 0, "highest_filled_orbital": {"eV": 4.7, "percent_on_the_guest": 2}, "lowest_empty_orbital": {"eV": 7.0, "percent_on_the_guest": 1}}}}}, "structure": {"host": {"relaxed_in": "r²SCAN", "relaxed_by": "our DFT code", "cell": {"a": 5.113, "b": 5.182, "c": 5.295, "beta": 99.47}, "sites": [["Hf", "4e", 0.2237, 0.0419, 0.2917], ["O", "4e", 0.052, 0.7423, 0.5215], ["O", "4e", 0.4299, 0.1661, 0.6561]], "starting_structure": "a measured one from the Crystallography Open Database"}, "defect_in_r²SCAN": {"supercell_vectors_Å": [[5.978, -5.182, -5.23], [5.978, 5.182, -5.23], [3.385, 0.0, 10.441]], "the_16_nearest_atoms_from_the_guest_by_charge_Å": {"+2": [["O", 0.87, 1.54, -0.74], ["O", 0.26, -1.0, -1.63], ["O", 0.35, 0.65, 1.86], ["O", -0.22, -1.79, 0.91], ["O", -1.87, 0.97, 0.24], ["Hf", -1.59, -0.45, 1.9], ["Hf", 2.19, 0.03, -1.56], ["O", -2.54, -1.46, 0.06], ["O", 2.6, -1.39, -0.01], ["Hf", -0.99, -2.62, -0.97], ["Hf", -0.93, 2.67, -1.01], ["Hf", 1.59, 2.24, 1.23], ["O", -1.54, 1.15, -2.37], ["O", 3.14, 1.08, 0.21], ["O", -0.15, 3.26, 0.9], ["Hf", -3.15, 0.01, -1.41]], "+1": [["O", 0.88, 1.53, -0.75], ["O", 0.31, -0.95, -1.66], ["O", 0.41, 0.67, 1.83], ["O", -0.14, -1.82, 0.86], ["O", -1.85, 1.04, 0.18], ["Hf", -1.59, -0.42, 1.89], ["Hf", 2.22, 0.07, -1.59], ["O", -2.48, -1.42, -0.01], ["Hf", -0.9, -2.61, -1.01], ["O", 2.66, -1.37, -0.07], ["Hf", 1.63, 2.26, 1.19], ["Hf", -0.88, 2.71, -1.05], ["O", -1.49, 1.18, -2.42], ["O", 3.18, 1.11, 0.17], ["O", -0.1, 3.28, 0.86], ["Hf", -3.1, 0.05, -1.45]], "-2, not settled": [["O", 0.92, -0.71, 1.55], ["O", -1.01, 1.55, 0.74], ["O", -1.52, -1.17, 0.56], ["O", 1.79, 1.03, -0.26], ["O", 1.29, -1.46, -1.26], ["O", -0.44, 1.49, -1.94], ["Hf", 1.32, 0.34, -2.27], ["O", -1.28, -1.25, -2.21], ["Hf", -0.31, -2.2, 2.1], ["Hf", -2.54, 0.42, 1.68], ["Hf", 2.62, 0.36, 1.62], ["O", 1.47, 1.91, 2.34], ["Hf", -2.03, 2.51, -0.98], ["O", -3.25, 1.03, -0.26], ["Hf", -2.05, -2.59, -0.94], ["Hf", -0.25, 2.98, 2.07]]}}}, "notes": {"on all the methods": ["Charges from +2 to −2 were calculated, in a supercell of 72 atoms whose images lie 9.5 Å apart. There, at one mean-value k-point, away from Γ, VASP relaxed 86 defect structures with PBEsol, and then, with r²SCAN, the best at each charge that the defect held. A relaxation stops, often at its first step in the second functional, once it is predicted to gain under 4 meV more in the first or 8 meV in the second (16 after its first step), and that gain is counted. One that runs out of steps may have up to 50 meV left. The size correction (after Kumagai and Oba) uses a static permittivity of 15 to 20 by axis. Of the structures in PBEsol, 52 began from random places, at charges of +2, +1, 0, −1 and −2. Where PBEsol left other forms near the best there, the lowest few were relaxed in r²SCAN too. Last, seven in PBEsol began from the best structure of a nearby charge. That stage, with its finds carried to nearby charges, lowered the first supercell's own state by 0.37 eV at −2.", "At a charge of −2 the defect has more electrons than its kind usually holds. The extra electrons may be trapped on the host's atoms beside it, and no run shows whether they would be lower if trapped far away.", "Only its likeliest places and some random ones were calculated, so a lower one may have been missed.", "A guest that takes a host atom's site, and leaves that atom between the others, can count as this defect too, but the search often misses such forms. The values aren't compared with those of the two as separate defects, which may cost less.", "At a charge of −2 it has in effect taken one Hf's site in the first supercell, so the atom without a site is the host's.", "Only the nearest neighbours are listed, so longer bonds may be left out.", "Every value leaves out spin–orbit coupling, which in r²SCAN hardly changes the host's gap.", "The host was relaxed with its symmetry kept. On a coarser k-mesh that both codes took, VASP's gap with the supercell's PAW files differs from our DFT code's in HSE06 by −0.087 eV (−1.5%), and in DD-RSH-CAM by −0.165 eV (−2.4%). The conduction-band bottom is set by our DFT code's gap, so depths below it from VASP's cells would change by as much against VASP's own.", "DD-RSH-CAM's share of exact exchange comes from the electronic permittivity in r²SCAN, and wasn't made self-consistent. Fitted to the screening in the random-phase approximation on r²SCAN's bands, its inverse range is 1.51 Å⁻¹.", "The search can still miss a lower structure. In 91 settled defects of a random sample, twelve further random starting structures at each charge that they held lowered the least energy at some Fermi level by over 0.1 eV in 11, in r²SCAN's first supercell. The median of those falls was 0.4 eV (17% of the gap), and the largest 1.9 eV. Counting unstable charges too, 27 of 424 states fell by over 0.1 eV. This record's values include no such further random structures.", "At a charge of −2, the stage with random starts replaced the search's earlier state, for a gain of under 0.5 eV. That earlier state didn't go on to any larger supercell or hybrid, where it could be the lower. ", "To scale any error here, 0.1 eV is 1.8% of this crystal's gap in HSE06. The tests and other runs of ours that the methods' notes cite mostly used earlier builds of the programs."], "on r²SCAN": ["Aligned by the mean electrostatic potential, HSE06's valence-band top lies 0.70 eV below r²SCAN's, and its conduction-band bottom 0.43 eV above r²SCAN's, whose gap is 4.55 eV with the supercell's settings. Unless it is said below, a deep level stays put while those edges move, so its depth changes by that edge's shift.", "With r²SCAN, VASP also relaxed the states that are stable or nearly so in a larger supercell, of 144 atoms whose images lie 12.4 Å apart, and corrected them likewise. That changed their energies by −0.06 eV at +2, −0.03 eV at +1, +0.03 eV at +1 with the electron trapped, +0.02 eV at +1 with the electron trapped in another way, −0.07 eV at 0, +0.09 eV at −1 and +0.03 eV at −2. The results include those changes, while the structures and the relaxation that follows a capture are the first cell's. Any other charge takes the change of the nearest one that was repeated without a trapped carrier. Counting from the valence-band top, the first cell alone gave (+2/+1) at 4.72 eV; (+1/−2) unsettled at 5.16 eV. Not all of that is settled.", "At the level (+2/+1) the electron is localised on a single Hf (one with 7 O neighbours). Its energy is taken from the orbital that it fills, in the distorted cell with that orbital empty, since r²SCAN would spread it out, and moves with the conduction-band bottom from r²SCAN to HSE06.", "At a charge of +2, it has 5 O at 1.91 to 2.12 Å. At a charge of −2, it has 5 O at 1.94 to 2.32 Å, and one Hf atom has moved 2.1 Å away from it. At a charge of +1 the defect has the localised electron. 52% of its orbital is on one Hf, with 19% in all on two more Hf nearby. The first Hf's 7 bonds to O, of 2.02 to 2.31 Å, lengthen by between 0.01 and 0.11 Å.", "At a charge of 0 it or the atoms near it can rearrange, but the best such structure that was found misses being stable by 0.14 eV where it comes nearest: it has 4 O at 1.88 to 2.14 Å.", "From its element at 0 K, whatever else that would form, it costs 0.27 eV less.", "At a charge of +1 the defect can capture a hole from the valence-band top, which frees 4.81 eV. The atoms then move, by 2.0 amu^½ Å in mass-weighted distance, and give 0.89 eV to phonons, so the emission peaks at 3.92 eV. Of that relaxation, 0.32 eV is the correction for the cell's size, mostly for the ions' polarisation beyond it. The motion and its forces are only those within the cell. By the forces that set off that motion, the phonons' mean energy is 67 meV, and so the Huang–Rhys factor is 13. That makes the band 0.57 eV wide at half its height in the cold, and 0.62 eV at 300 K. The two states' parabolas cross 4.3 eV up, which is the classical barrier to capture without light. Any error in HSE06's gap passes into these energies. Stiff modes rule the phonons' mean energy, so the Huang–Rhys factor is a lower bound. The hole is taken from its band's edge, though by this method it first traps itself in this crystal, by 0.40 eV, which would lower the zero-phonon line by as much. In our tests of an earlier version of this method in GaN, emission peaks were 0.15 to 0.9 eV too low, or 4 to 26% of its gap.", "A charge more negative than 0 would be unusual for this defect, and isn't counted. Whether a charge more negative than +1 is stable isn't known, since that turns on an energy that this method can't give.", "These numbers aren't settled, and are only for information. With the Fermi level at the valence-band top, the formation energy came out at 4.53 eV at a charge of 0, 9.76 eV at −1 and 14.71 eV at −2. Counted from the valence-band top, the runs put the level (+1/−2) at 5.16 eV.", "O₂ is taken as no richer than at 1000 K and 1 bar, and all else is at 0 K. With the Fermi level less than 2.79 eV above the valence-band top its energy is below zero, so it would form until it had pushed the Fermi level back.", "HSE06 often makes so wide a gap too narrow, by a few tenths of an eV or, in the widest, by over 2 eV, so levels may lie further from one edge or both than is given, and one just inside the true gap may be missed. The edges' error also passes into the formation energies of charged states, and of those with a shallow or localised carrier.", "The chemical potentials rest on energies at 0 K in r²SCAN, by our DFT code, of the elements, the host and any competing phases, each relaxed within its symmetry and searched for lower magnetic states in small cells. Those phases were picked from lists of known and predicted crystals by earlier calculations and learned potentials' estimates, so one may have been missed. Unmeasured cells that seem to be only the host with a little of the guest weren't counted.", "The potentials depend on a compound of which our lists have no measured structure. If it isn't really so stable, the defect would usually cost less.", "Between the charges +2 and −2 this Mg's Bader charge changes by only 0.02 e, so the carriers that make that difference probably lie mostly on the host's atoms."], "on HSE06": ["Our DFT code then relaxed the perfect cell and six of the defect's structures in HSE06, on the same lattice. The perfect cell's atoms hardly moved. The valence-band top and the gap of 5.72 eV are HSE06's by our DFT code for the crystal's own cell, whose atoms were relaxed likewise, but on a k-mesh and with its symmetry kept. That widened the gap by 0.04 eV.", "The study in r²SCAN has these doubts. A charge more negative than 0 would be unusual for this defect, and isn't counted. Whether a charge more negative than +1 is stable isn't known, since that turns on an energy that this method can't give. The hybrid started only from its structures, so a level beside a charge of −2 isn't settled here either.", "At each structure's end our DFT code searched for a lower electronic state, with the net spin free. The atoms were held in that search, so it can miss a state that is lower only once they have moved. For the states that count it found none more than 0.03 eV lower.", "With r²SCAN, VASP also relaxed the states that are stable or nearly so in a larger supercell, of 144 atoms whose images lie 12.4 Å apart, and corrected them likewise. That changed their energies by −0.06 eV at +2, +0.03 eV at +1, −0.07 eV at 0, +0.09 eV at −1 and +0.03 eV at −2. HSE06 wasn't run in that cell, and its energies at those charges are given the same changes. Any other charge takes the change of the nearest one that was repeated without a trapped carrier. Where its own electron is spread and not trapped, that state takes the change of the one without it.", "As the Fermi level rises through the gap, the defect's charge seems to go from +2 to +1, then 0, then −2. (+2/+1) lies 5.17 eV above the valence-band top and 0.56 eV below the conduction-band bottom. (+1/0) lies 5.19 eV above the valence-band top and 0.54 eV below the conduction-band bottom. (0/−2) isn't settled, and came out 5.26 eV above the valence-band top and 0.46 eV below the conduction-band bottom. It takes more than one electron at once (negative U), and there the charge −1 lies 0.16 eV higher.", "Counting from the valence-band top, the study from r²SCAN's energies, in HSE06's gap of 5.68 eV on r²SCAN's structure, has (+2/+1) at 4.81 eV; (+1/−2) at 5.16 eV. That study's energy at a charge of +1 isn't plain r²SCAN's, whose self-interaction tends to spread a carrier. The trapped electron's energy is taken from its orbital, as calculated in the same structure without that carrier. Not all of that study's levels are settled.", "At a charge of +2, it has 5 O at 1.90 to 2.11 Å. At a charge of +1, with one unpaired electron and 54% of the atoms' spin on two Hf, it has 5 O at 1.90 to 2.10 Å. At a charge of 0, it has 4 O at 1.88 to 2.15 Å. At a charge of −2, it has 5 O at 1.93 to 2.32 Å, and one Hf atom has moved 2.1 Å away from it.", "The defect's own relaxation in HSE06 gained 0.01 eV at +2, 0.01 eV at +1, 0.01 eV at 0, 0.03 eV at −1 and 0.01 eV at −2. With self-interaction taken out, the study in r²SCAN traps an electron 0.87 eV from the conduction-band bottom, at a charge of +1. Methods can differ by half an eV or more on such a carrier, even on one structure.", "The following capture's numbers are only for information, and aren't settled, since one of its two states isn't counted as stable. At a charge of −2 the defect can capture a hole from the valence-band top, which frees 5.10 eV. The atoms then rearrange, by 32.6 amu^½ Å in mass-weighted distance, and give 0.59 eV to phonons, so the emission peaks at 4.51 eV. Of that relaxation, 0.31 eV is the correction for the cell's size, mostly for the ions' polarisation beyond it. The motion and its forces are only those within the cell. An atom moves by 1.5 Å or more, even to the nearest copy of the final structure. By the forces that set off that motion, the phonons' mean energy is 63 meV, and so the Huang–Rhys factor is 9.4. That makes the band 0.45 eV wide at half its height in the cold, and 0.49 eV at 300 K. The two states' parabolas cross 8.6 eV up, which is the classical barrier to capture without light. Any error in HSE06's gap passes into these energies. This capture is at the level (−1/−2), 5.10 eV above the valence-band top and 0.62 eV below the conduction-band bottom. That isn't among the levels above, since the state at a charge of −1 misses being stable by 0.16 eV where it comes nearest. In that state, with one unpaired electron and 67% of the atoms' spin on two Hf, it has 5 O at 1.94 to 2.04 Å. The guest has a host atom's site at a charge of −2 but not at −1, so the zero-phonon line and any relaxation energy include that rearrangement, which a capture may not bring about.", "The charge +1 is stable by only 0.01 eV, which is within this method's error, so it may not be stable at all. HSE06 often makes so wide a gap too narrow, by a few tenths of an eV or, in the widest, by over 2 eV, so levels may lie further from one edge or both than is given, and one just inside the true gap may be missed."], "on DD-RSH-CAM": ["Our DFT code then relaxed the perfect cell and six of the defect's structures in DD-RSH-CAM, on the same lattice. The perfect cell's atoms moved by up to 0.02 Å, which gained 0.04 eV, and the defect's structures were given the same moves beforehand. The valence-band top and the gap of 6.84 eV are DD-RSH-CAM's by our DFT code for the crystal's own cell, whose atoms were relaxed likewise, but on a k-mesh and with its symmetry kept. That widened the gap by 0.09 eV. DD-RSH-CAM's share of exact exchange falls from 100% at short range to 22% at long range, which is the inverse of the crystal's electronic permittivity, and is half way between at 0.3 Å. Where a band edge is made of d levels whose shell isn't full, DD-RSH-CAM's gap can be far too wide: by 1 to 3 eV in the monoxides from MnO to NiO (Liu et al., 2020, J. Phys.: Condens. Matter 32, 015502). In our tests it is 0.7 eV too wide in TiO₂, whose shell is empty, and in LiCoO₂, whose cobalt has no moment, it is 6.5 eV where HSE06 gives 4.2.", "The study in r²SCAN has these doubts. A charge more negative than 0 would be unusual for this defect, and isn't counted. Whether a charge more negative than +1 is stable isn't known, since that turns on an energy that this method can't give. The hybrid started only from its structures, so a level beside a charge of −2 isn't settled here either.", "At each structure's end our DFT code searched for a lower electronic state, with the net spin free. The atoms were held in that search, so it can miss a state that is lower only once they have moved. For the states that count it found none more than 0.03 eV lower.", "With r²SCAN, VASP also relaxed the states that are stable or nearly so in a larger supercell, of 144 atoms whose images lie 12.4 Å apart, and corrected them likewise. That changed their energies by −0.06 eV at +2, +0.03 eV at +1, −0.07 eV at 0, +0.09 eV at −1 and +0.03 eV at −2. DD-RSH-CAM wasn't run in that cell, and its energies at those charges are given the same changes. Any other charge takes the change of the nearest one that was repeated without a trapped carrier. Where its own electron is spread and not trapped, that state takes the change of the one without it.", "As the Fermi level rises through the gap, the defect's charge seems to go from +2 to +1, then 0, then −2. (+2/+1) lies 5.95 eV above the valence-band top and 0.90 eV below the conduction-band bottom. (+1/0) lies 5.95 eV above the valence-band top and 0.89 eV below the conduction-band bottom. (0/−2) isn't settled, and came out 6.06 eV above the valence-band top and 0.78 eV below the conduction-band bottom. It takes more than one electron at once (negative U), and there the charge −1 lies 0.14 eV higher.", "Counting from the valence-band top, the study from r²SCAN's energies, in HSE06's gap of 5.7 eV, has (+2/+1) at 4.81 eV; (+1/−2) at 5.16 eV. That puts (+2/+1) 0.87 eV and (+1/−2) 0.53 eV below HSE06's conduction-band bottom. That study's energy at a charge of +1 isn't plain r²SCAN's, whose self-interaction tends to spread a carrier. The trapped electron's energy is taken from its orbital, as calculated in the same structure without that carrier. Not all of that study's levels are settled.", "At a charge of +2, it has 5 O at 1.88 to 2.12 Å. At a charge of +1, with one unpaired electron and 40% of the atoms' spin on one Hf, it has 5 O at 1.89 to 2.10 Å. At a charge of 0, it has 4 O at 1.86 to 2.14 Å. At a charge of −2, it has 5 O at 1.92 to 2.34 Å, and one Hf atom has moved 2.1 Å away from it.", "The defect's own relaxation in DD-RSH-CAM gained 0.03 eV at +2, 0.03 eV at +1, 0.02 eV at 0, 0.06 eV at −1 and 0.03 eV at −2. With self-interaction taken out, the study in r²SCAN traps an electron 0.87 eV from the conduction-band bottom, at a charge of +1. Methods can differ by half an eV or more on such a carrier, even on one structure.", "The following capture's numbers are only for information, and aren't settled, since one of its two states isn't counted as stable. At a charge of −2 the defect can capture a hole from the valence-band top, which frees 5.93 eV. The atoms then rearrange, by 32.6 amu^½ Å in mass-weighted distance, and give 0.65 eV to phonons, so the emission peaks at 5.27 eV. Of that relaxation, 0.31 eV is the correction for the cell's size, mostly for the ions' polarisation beyond it. The motion and its forces are only those within the cell. An atom moves by 1.5 Å or more, even to the nearest copy of the final structure. By the forces that set off that motion, the phonons' mean energy is 61 meV, and so the Huang–Rhys factor is 11. That makes the band 0.47 eV wide at half its height in the cold, and 0.52 eV at 300 K. The two states' parabolas cross 10.6 eV up, which is the classical barrier to capture without light. Any error in DD-RSH-CAM's gap passes into these energies. This capture is at the level (−1/−2), 5.93 eV above the valence-band top and 0.92 eV below the conduction-band bottom. That isn't among the levels above, since the state at a charge of −1 misses being stable by 0.14 eV where it comes nearest. In that state, with one unpaired electron and 68% of the atoms' spin on two Hf, it has 5 O at 1.92 to 2.04 Å. The guest has a host atom's site at a charge of −2 but not at −1, so the zero-phonon line and any relaxation energy include that rearrangement, which a capture may not bring about.", "The charge +1 is stable by only 0.01 eV, which is within this method's error, so it may not be stable at all."]}, "run_times": ["HSE06 single point, with a search for lower states, in our DFT code (72 atoms): 22 s on one H100.", "HSE06 relaxation, with a search for lower states, in our DFT code (72 atoms): 14 s on one H100.", "HSE06 band edges of the host in our DFT code (12 atoms): 18 s on 16 vCPUs (AMD EPYC).", "HSE06 relaxation of the host's own cell in our DFT code (12 atoms): 77 s on 8 vCPUs (AMD EPYC).", "HSE06 band edges of the host in our DFT code (12 atoms): 34 s on 8 vCPUs (AMD EPYC).", "HSE06 relaxation, with a search for lower states, in our DFT code, 6 runs (73 atoms): 23 to 38 s each on one H200.", "DD-RSH-CAM single point, with a search for lower states, in our DFT code (72 atoms): 31 s on one H100.", "DD-RSH-CAM relaxation, with a search for lower states, in our DFT code (72 atoms): 22 s on one H100.", "DD-RSH-CAM band edges of the host in our DFT code (12 atoms): 44 s on 16 vCPUs (AMD EPYC).", "DD-RSH-CAM relaxation of the host's own cell in our DFT code (12 atoms): 110 s on 8 vCPUs (AMD EPYC).", "DD-RSH-CAM band edges of the host in our DFT code (12 atoms): 155 s on 8 vCPUs (Intel Xeon).", "DD-RSH-CAM relaxation, with a search for lower states, in our DFT code, 6 runs (73 atoms): 38 to 53 s each on one H200.", "HSE06 single point, with a search for lower states, in our DFT code (73 atoms): 33 s on one H200.", "HSE06 relaxation, with a search for lower states, in our DFT code (73 atoms): 1,101 s on 8 vCPUs (AMD EPYC).", "DD-RSH-CAM single point, with a search for lower states, in our DFT code (73 atoms): 45 s on one H200.", "DD-RSH-CAM relaxation, with a search for lower states, in our DFT code (73 atoms): 3,602 s on 8 vCPUs (Intel Xeon).", "HSE06 single point of a reference in our DFT code (2 atoms): 24 s on 8 vCPUs (AMD EPYC).", "r²SCAN single point, with a search for lower states, in our DFT code, 4 runs (72 to 73 atoms): 40 to 266 s each on 8 vCPUs (AMD EPYC, Intel Xeon).", "r²SCAN single point of a reference in our DFT code (2 atoms): 4 s on 8 vCPUs (AMD EPYC)."]}